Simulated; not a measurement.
{"formula": "TiB", "space_group": "Cmcm", "property": "Bader charges", "method": {"name": "r²SCAN, with Bader's analysis of the density", "program": "our DFT code", "known_error": "In our tests on over 100 crystals, our DFT code's and VASP's mean charges of an element differed by 0.01 e in the median, and by about 0.3 e at most, in perchlorates, where our DFT code's match a calculation with all the electrons."}, "notes": ["A Bader charge is not an oxidation state: in a salt it's usually smaller, and in an alloy it also counts how the atoms share the space.", "Our own script averages the atoms' charges, and gives any maximum of the density on a bond between two like atoms of a non-metal or metalloid to those atoms.", "Electrons between the atoms, as in an electride, count as an atom's unless the density has a maximum there."], "values": {"mean_charges_e": {"Ti": 1.34, "B": -1.34}, "mean_basin_volumes_Å3": {"Ti": 9.7, "B": 11.4}}, "structure": {"cell": {"a": 3.279, "b": 8.469, "c": 3.048}, "sites": [["Ti", "4c", 0, 0.1438, 0.25], ["B", "4c", 0, 0.4415, 0.25]], "relaxed_in": "r²SCAN", "starting_structure": "a calculated one from the Alexandria database"}, "ground_state": {"method": "r²SCAN", "program": "our DFT code", "energy_above_hull_meV_per_atom": 0, "magnetic_order": "none"}, "run_times": {"this_property": ["Our DFT code, r²SCAN single point with Bader charges (4 atoms, 4,800 k-points): 16 s on 4 vCPUs (AMD EPYC)."]}}